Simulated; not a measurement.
{"formula": "LaIrIn4Ga", "space_group": "P4/mmm", "property": "Mössbauer parameters", "of": {"nucleus": "193Ir"}, "method": {"name": "r²SCAN", "program": "dft", "known_error": "These runs use's own PAW data, which differ from the ground state's."}, "notes": ["Spin–orbit coupling is left out, which can move the gradients at and beside Ir and In. In our tests it moved some heavy elements' by next to nothing, and Bi's in Bi₂Se₃ by over half."], "structure": {"cell": {"a": 4.642, "c": 7.616}, "sites": [["La", "1a", 0, 0, 0], ["Ir", "1b", 0, 0, 0.5], ["In", "4i", 0, 0.5, 0.3045], ["Ga", "1c", 0.5, 0.5, 0]], "relaxed_in": "r²SCAN", "starting_structure": "a calculated one from the Open Quantum Materials Database"}, "values": {"sites": {"Ir": {"isomer_shift_mm_per_s": -0.57, "quadrupole_splitting_mm_per_s": 0.25, "Vzz_1e21_V_per_m2": 1.65, "asymmetry": 0, "Vzz_axis": "along c"}}}, "ground_state": {"method": "r²SCAN", "program": "dft", "energy_above_hull_meV_per_atom": 54, "magnetic_order": "none"}, "notes_on_the_results": {"notes": ["The parameters are for atoms at rest. Velocities are for the γ ray of 73 keV. The splitting has the sign of eQVzz, for the ground level's tabulated quadrupole moment Q of +751 mb (Stone, IAEA, INDC(NDS)-0833, 2021).", "By Löwdin's projections in the DFT code, Ir's d orbitals hold 8.22 electrons, and dxy + dx²−y² − (dxz + dyz)/2 − dz² is 0.00, with z along the axis of Vzz. These counts move charge from anions to cations, so they compare only between sites with like neighbours, and to about 0.03 electron. A positive imbalance makes Vzz more positive, but uneven p orbitals, which aren't counted, often outweigh it.", "The isomer shift is against Ir metal, from the density at the nucleus by a straight line that is fitted to the measured shifts of 7 sites. So few sites make the known error itself unsure, and five of them are complex ions, which we calculated in salts of our own choice."]}, "run_times": {"this_property": ["r²SCAN single point with electric field gradients (7 atoms, 2,366 k-points): 28 s on 4 vCPUs (Intel Xeon).", "r²SCAN single point with electric field gradients on a coarser k-mesh as a check (7 atoms, 1,210 k-points): 26 s on 4 vCPUs (Intel Xeon).", "r²SCAN single point (7 atoms, 512 k-points): 19 s on 4 vCPUs (AMD EPYC).", "Together these used 4.9 vCPU-minutes."]}}